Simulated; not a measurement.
{"formula": "RbSc2InS4", "space_group": "P-6m2", "property": "refractive index and optical absorption", "method": {"name": "r²SCAN by independent particles, moved to HSE06's gap, without excitons, local fields, phonons or spin–orbit coupling", "program": "dft", "known_error": "In our tests on 54 crystals with direct gaps over 1.2 eV, it missed the refractive index measured below the gap by 3% on average, while Abbe numbers were about a quarter too high, and absorption near the edge was often only half the measured."}, "notes": ["The onsets share the error of HSE06's gap. In our tests on 150 semiconductors to which it gave 1 to 4 eV, HSE06 missed the measured gap by 0.3 eV on average, and was up to about 1 eV too narrow in ionic ones.", "The remaining notes are on the crystal's structure and ground state.", "The gap in r²SCAN is typically 20 to 30% too narrow, by our tests."], "caution": "Some of these results are doubtful; see the notes after them.", "structure": {"cell": {"a": 3.796, "c": 15.02}, "sites": [["Rb", "1a", 0, 0, 0], ["Sc", "2h", "1/3", "2/3", 0.2542], ["In", "1f", "2/3", "1/3", 0.5], ["S", "2g", 0, 0, 0.3487], ["S", "2i", "2/3", "1/3", 0.1604]], "relaxed_in": "r²SCAN", "starting_structure": "a calculated one from the Open Quantum Materials Database"}, "values": {"refractive_index_at_long_wavelengths": 2.6, "electronic_permittivity": 6.75, "refractive_index_at_589_nm": 2.85, "refractive_index_at_589_nm_by_polarisation": {"across c": 2.86, "along c": 2.84}, "birefringence_at_long_wavelengths": 0.002, "birefringence_at_589_nm": 0.016, "abbe_number": null, "onset_of_direct_absorption_at_1_per_μm_eV": 2.92, "onset_above_band_gap_eV": 1.07, "onset_of_direct_absorption_at_10_per_μm_eV": 3.01, "direct_absorption_at_589_nm_per_μm": 0, "efficiency_of_an_ideal_solar_cell_0.5_μm_thick_by_direct_absorption_percent": 3.6}, "ground_state": {"method": "r²SCAN", "program": "dft", "energy_above_hull_meV_per_atom": 58, "magnetic_order": "none"}, "notes_on_the_results": {"notes": ["Every transition is moved up by 0.67 eV, which makes the least direct gap 2.79 eV, as in HSE06. The band gap in HSE06 is 1.85 eV, and without phonons nothing is absorbed between the two.", "The transition across r²SCAN's least direct gap, at A, is weak: its Kane energy 2|p|²/m is 0.06 eV, as a mean over polarisations (0.10 across c and 0.00 along c). That is summed over the 4 transitions within about 0.03 eV of the lowest. The first transition at that point whose mean Kane energy is 1 eV or more lies 0.23 eV higher.", "The polarisations' onsets lie close together: their spread, from where one reaches 1 per μm to where all do, is 0.01 eV.", "Up to 10 eV, the mean ε₂, smoothed by 0.1 eV, has 6 peaks, of which the lowest in energy and the most prominent are 6.5 at 3.3 eV, 10 at 4.1 eV, 10 at 4.8 eV and 10 at 5.4 eV.", "The mean index rises by 0.2671 from 656 to 486 nm, for an Abbe number of 6.9, which doesn't count, since with phonons the crystal would absorb some of that light across its indirect gap.", "Sunlight (AM1.5G) offers 18.4 mA/cm² above the band gap of 1.85 eV, of which a film 500 nm thick on a mirror, with no reflection at its front, absorbs 2.6 by direct transitions. With only the radiative loss of a perfect absorber with that gap, a film's efficiency would be 3.6%. With so indirect a gap a real film also absorbs with a phonon's help, as silicon does, and could be far more efficient."]}, "run_times": {"this_property": ["HSE06 single point with band energies (8 atoms, 98 k-points, bands at 7 k-points): 46 s on 16 vCPUs (Intel Xeon).", "r²SCAN single point with independent-particle optics (8 atoms, 128 k-points, 80 bands, k·p interpolation between the k-points): 31 s on 4 vCPUs (Intel Xeon).", "r²SCAN single point with independent-particle optics (8 atoms, 128 k-points, 1 k-point for the optics, 25 empty bands): 9 s on 4 vCPUs (Intel Xeon).", "Together these used 15 vCPU-minutes."]}}